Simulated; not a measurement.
{"formula": "V4O7", "space_group": "P-1", "property": "the gap and the moments in a hybrid functional", "method": {"name": "a hybrid functional, starting from the crystal as relaxed in r²SCAN+U (U = 1 eV on V)", "program": "dft", "settings": {"hybrid": "PBE0"}, "run_in": "PBE0", "as_run": ["The DFT code calculated the crystal as relaxed in r²SCAN+U, with no atom moved and in its magnetic order, in PBE0, which has 25% exact exchange at every range, with the rest of exchange and correlation from PBE."], "in_general": "Bands and any moments are made self-consistent in the hybrid from the ground state's magnetic order, with atoms held and without spin–orbit coupling. The less a crystal screens, the more exact exchange it needs. In our tests against 125 nonmagnetic solids' measured gaps, HSE06 was mostly nearer where PBE0 gave under 5 eV, which averaged 0.5 too wide. PBE0 was nearer above. Beyond 6.5 eV both fell short. The DFT code gives the levels and the moments, and our own scripts find the band edges among them."}, "notes": ["The DFT code calculated the crystal as relaxed in r²SCAN+U, with no atom moved and in its magnetic order, in PBE0, which has 25% exact exchange at every range, with the rest of exchange and correlation from PBE."], "values": {"band_gap_by_PBE0_in_eV": 2.33}, "structure": {"cell": {"a": 5.553, "b": 6.854, "c": 6.966, "alpha": 63.31, "beta": 71.54, "gamma": 76.48}, "sites": [["V", "2i", 0.193, 0.0972, 0.2565], ["V", "2i", 0.1868, 0.102, 0.7542], ["V", "2i", 0.2754, 0.6319, 0.5925], ["V", "2i", 0.2776, 0.6259, 0.0893], ["O", "2i", 0.03, 0.1689, 0.0155], ["O", "2i", 0.0852, 0.4001, 0.2513], ["O", "2i", 0.1656, 0.7726, 0.302], ["O", "2i", 0.2008, 0.944, 0.5727], ["O", "2i", 0.3576, 0.3294, 0.5929], ["O", "2i", 0.4041, 0.525, 0.8496], ["O", "2i", 0.4528, 0.8902, 0.8708]], "relaxed_in": "r²SCAN+U (U = 1 eV on V)", "starting_structure": "a measured one from the Crystallography Open Database"}, "notes_on_the_results": {"notes": ["Band gap (PBE0): 2.33 eV, indirect, from the zone-boundary point k = (0, 0, 0.5) to the zone-boundary point k = (0.5, 0, 0). Both edges belong to the majority spin. The least direct gap within one spin is 2.42 eV, at the zone-boundary point k = (0, 0, 0.5). r²SCAN+U's own gap is 0.28 eV, and its least direct gap within one spin is 0.40 eV. Here k is in the reciprocal axes of the conventional cell.", "Moments in PBE0: V1 1.46 (1.43 before), V2 0.82 (0.89 before), V3 1.46 (1.43 before), V4 0.88 (0.96 before) μB, with a net moment of 6.00 μB per formula unit."]}, "run_times": {"this_calculation": ["PBE0 single point (22 atoms, 36 k-points, spin-polarised): 9.1 min on 16 vCPUs (Intel Xeon).", "PBE0 single point with band energies, 2 runs (22 atoms, 36 k-points, bands at 7 k-points, spin-polarised): 8.4 to 8.7 min each on 16 vCPUs (AMD EPYC).", "Together these used 7.0 vCPU-hours."]}}